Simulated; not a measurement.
{"formula": "BaCa4Pd", "space_group": "P2_1/m", "property": "electric field gradients and quadrupole couplings", "method": {"name": "r²SCAN", "program": "our DFT code", "known_error": "In our tests on 74 crystals, 83 quadrupole couplings of various elements lay typically 10% from the measured ones, and within 25% four times in five, though small ones can be far off."}, "notes": ["The gradients are for atoms at rest. Vzz is the tensor's principal value of largest size. A coupling is the size of eQVzz/h, for the isotope's tabulated quadrupole moment Q (Stone, IAEA, INDC(NDS)-0833, 2021). A site's number counts its element's sites in the structure's order.", "The gradient at Pd is what is left of large parts that cancel. In our repeats of gradients over 0.3 × 10²¹ V/m² that passed our other checks, our DFT code's and VASP's sizes differed by over a quarter at 3 of 36 sites of Pd and 12 of 55 of Pt."], "caution": "Some of these results are doubtful; see the notes after them.", "structure": {"cell": {"a": 6.286, "b": 7.519, "c": 10.817, "beta": 99.97}, "sites": [["Ba", "2e", 0.2269, 0.25, 0.4553], ["Ca", "2e", 0.1217, 0.25, 0.0615], ["Ca", "2e", 0.8128, 0.25, 0.736], ["Ca", "4f", 0.3576, 0.5069, 0.8219], ["Pd", "2e", 0.6452, 0.25, 0.9694]], "relaxed_in": "r²SCAN", "starting_structure": "a calculated one from the Alexandria database"}, "values": {"sites": {"Ba": {"Vzz_1e21_V_per_m2": 2.43, "asymmetry": 0.44, "Vzz_axis": "along b", "isotope": "137Ba", "quadrupole_coupling_size_MHz": 13.9, "highest_NQR_line_MHz": 7.16}, "Ca1": {"Vzz_1e21_V_per_m2": -2.33, "asymmetry": 0.39, "isotope": "43Ca", "quadrupole_coupling_size_MHz": 2.3, "highest_NQR_line_MHz": 0.485}, "Ca2": {"Vzz_1e21_V_per_m2": -1.16, "asymmetry": 0.04, "isotope": "43Ca", "quadrupole_coupling_size_MHz": 1.15, "highest_NQR_line_MHz": 0.246}, "Ca3": {"Vzz_1e21_V_per_m2": 1.64, "asymmetry": 0.17, "isotope": "43Ca", "quadrupole_coupling_size_MHz": 1.62, "highest_NQR_line_MHz": 0.346}, "Pd": {"Vzz_1e21_V_per_m2": 5.85, "asymmetry": 0.33, "isotope": "105Pd", "quadrupole_coupling_size_MHz": 93.4, "highest_NQR_line_MHz": 27.4}}}, "ground_state": {"method": "r²SCAN", "program": "our DFT code", "energy_above_hull_meV_per_atom": 59, "magnetic_order": "none"}, "notes_on_the_results": {"notes": ["At Ca1, Ca2, Ca3 and Pd, a coarser mesh of k-points may change the gradient by up to a quarter, or by 0.04 × 10²¹ V/m² where it is small."]}, "run_times": {"this_property": ["Our DFT code, r²SCAN single point with electric field gradients, 2 runs (12 atoms): 15 s (200 k-points) and 25 s (400 k-points) on 16 vCPUs (AMD EPYC)."]}}